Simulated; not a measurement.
{"material": "amorphous Y₁O₁.₀₉N₀.₂₇ on 4H-SiC", "family": "amorphous insulators on GaN and silicon carbide", "design": {"channel": "4H-SiC", "host": "Y", "guest": null, "share": 0.3, "nitrogen": 0.2}, "what": "one cell of amorphous Y₁O₁.₀₉N₀.₂₇", "formula": "Y41N11O45", "method": "Quenched from the melt with the learned potential PET-MAD, which also gave the vibrations, and relaxed with its cell in r²SCAN (our DFT code). The gap with vibrations is from one snapshot, so its difference from the gap at rest is noisy. A gap is at Γ. It passes over one filled level for every 20 anions, and up to as many empty ones that are spread over fewer than ten atoms. The optical permittivity is from r²SCAN in VASP.", "check_against_measurements": {"summary": "Barriers for holes were compared with 18 photoemission values from three groups, mostly of simple oxides on GaN. A change of insulator within one group's values was 0.63 eV off, against 1.03 eV for predicting no change, but among the metal oxides alone it was hardly better than predicting no change. Barriers for electrons failed the same check (1.6 eV off, no better than no change), and oxynitrides, the interface's own dipole and the other properties are unchecked.", "properties": {"barrier for holes": {"bar": "missed, with an error in a change of 0.63 eV, where 0.5 was allowed and predicting no change gives 1.03", "least_change_taken_as_resolved": "0.65 eV"}}, "failed": {"barrier for electrons": "an error in a change of 1.63 eV, against a bar of 0.50 and 1.60 for predicting no change"}}, "known_limit": "Against 12 measured cases on GaN and SiC, ten of this method's conduction edges were within about 0.8 eV, as often high as low. MgO's was about 3 eV too low, and that of an oxide of Al and Ti 1.5 eV too high. So a change in the barrier for electrons between insulators was no better than predicting none.", "caveats": ["By our own rule, a cell is partly crystallised if its cations' strongest Bragg peak is over half a perfect crystal's. Glassy ones have 0.15 to 0.4 of it, and some lie between.", "The hybrid's gaps of these glasses can miss those of real films by about 2 eV either way. Silica's is 9.9 eV against a measured 8.9 (Afanas'ev and Stesmans, 2000), and MgO's barriers on GaN are 2.3 eV for holes and 0.1 for electrons, against a measured 1.2 and 2.8 (Supardan and colleagues, 2019)."], "quench_ps": 13.8, "partly_crystallised": false, "density_g_cm3": 4.886, "optical_permittivity_zz": 4.33, "gap_ev": {"r2scan": 2.896, "hse06": 3.656, "dielectric_dependent_pbe0": 4.234, "dielectric_dependent_pbe0_with_vibrations": 3.848}, "cations": {"Y": {"anions_around": 5.659, "median_bond_angstrom": 2.296}}, "largest_force_left_ev_angstrom": 0.026, "structure_from_learned_potential": {"lattice_angstrom": [[11.538, 0.0, 0.0], [0.0, 11.538, 0.0], [0.0, 0.0, 11.538]], "sites_fractional": [["O", 0.1969, 0.4239, 0.6279], ["Y", 0.1408, 0.6098, 0.2143], ["O", 0.0342, 0.4076, 0.8372], ["Y", 0.1173, 0.5997, 0.6281], ["Y", 0.631, 0.7784, 0.3139], ["O", 0.2634, 0.1646, 0.8637], ["O", 0.4308, 0.8156, 0.9467], ["Y", 0.0807, 0.786, 0.9547], ["O", 0.3236, 0.4362, 0.0541], ["O", 0.2863, 0.4096, 0.8277], ["O", 0.2685, 0.749, 0.3026], ["O", 0.7692, 0.9157, 0.3506], ["N", 0.2914, 0.9932, 0.0839], ["O", 0.1938, 0.9222, 0.856], ["Y", 0.3693, 0.9975, 0.8856], ["Y", 0.1301, 0.0709, 0.9771], ["O", 0.1015, 0.2057, 0.0976], ["O", 0.9362, 0.9295, 0.7806], ["Y", 0.8323, 0.7621, 0.8026], ["Y", 0.9636, 0.3196, 0.0005], ["N", 0.0116, 0.7626, 0.5534], ["O", 0.863, 0.0454, 0.5359], ["Y", 0.7113, 0.0915, 0.4162], ["Y", 0.1513, 0.2842, 0.7538], ["Y", 0.9155, 0.8794, 0.22], ["O", 0.3613, 0.2187, 0.1916], ["N", 0.1444, 0.6947, 0.7906], ["Y", 0.2218, 0.0747, 0.2512], ["O", 0.5038, 0.7916, 0.4714], ["O", 0.9844, 0.9425, 0.0471], ["O", 0.5674, 0.3579, 0.0187], ["O", 0.1492, 0.2287, 0.3417], ["Y", 0.8125, 0.5876, 0.0869], ["Y", 0.4694, 0.2366, 0.3564], ["O", 0.5575, 0.3771, 0.2565], ["Y", 0.847, 0.0248, 0.942], ["Y", 0.1021, 0.8804, 0.6922], ["O", 0.9553, 0.503, 0.569], ["O", 0.8001, 0.1946, 0.0437], ["Y", 0.4781, 0.066, 0.1404], ["Y", 0.8425, 0.8501, 0.5163], ["O", 0.9134, 0.688, 0.955], ["N", 0.0628, 0.4623, 0.0965], ["O", 0.3043, 0.6432, 0.5966], ["N", 0.0564, 0.9779, 0.3238], ["Y", 0.491, 0.4952, 0.1312], ["Y", 0.6152, 0.5142, 0.8633], ["O", 0.7628, 0.7636, 0.159], ["N", 0.6241, 0.605, 0.0291], ["O", 0.5229, 0.6154, 0.2858], ["Y", 0.9974, 0.1379, 0.4177], ["Y", 0.3374, 0.8118, 0.1239], ["Y", 0.8725, 0.4524, 0.734], ["O", 0.4872, 0.6173, 0.7599], ["N", 0.7389, 0.6672, 0.4505], ["Y", 0.2054, 0.3446, 0.1795], ["O", 0.3989, 0.3061, 0.5269], ["Y", 0.401, 0.2983, 0.9304], ["Y", 0.6387, 0.486, 0.3861], ["O", 0.7371, 0.1007, 0.8051], ["Y", 0.6208, 0.9741, 0.7281], ["O", 0.7809, 0.2971, 0.6928], ["Y", 0.3921, 0.461, 0.6703], ["Y", 0.7299, 0.2823, 0.2098], ["O", 0.99, 0.1615, 0.8683], ["Y", 0.5933, 0.263, 0.6171], ["Y", 0.3464, 0.7408, 0.7779], ["Y", 0.6777, 0.2574, 0.9019], ["Y", 0.2209, 0.3471, 0.4659], ["Y", 0.4153, 0.9551, 0.5186], ["Y", 0.9024, 0.5862, 0.4085], ["O", 0.7984, 0.4785, 0.2614], ["O", 0.6095, 0.1379, 0.2571], ["N", 0.5279, 0.3497, 0.7799], ["Y", 0.8957, 0.1416, 0.694], ["Y", 0.1762, 0.5213, 0.9418], ["O", 0.4371, 0.9081, 0.7217], ["N", 0.5759, 0.0732, 0.5665], ["Y", 0.6091, 0.6781, 0.6025], ["N", 0.2481, 0.4842, 0.3332], ["N", 0.206, 0.6878, 0.053], ["O", 0.2282, 0.9192, 0.5554], ["O", 0.9966, 0.7158, 0.2896], ["Y", 0.134, 0.8313, 0.4137], ["O", 0.7209, 0.8807, 0.9006], ["O", 0.7173, 0.8319, 0.6564], ["O", 0.8476, 0.1912, 0.3222], ["O", 0.5173, 0.5278, 0.526], ["Y", 0.3748, 0.6284, 0.4137], ["O", 0.7443, 0.5981, 0.7416], ["O", 0.6517, 0.2935, 0.4421], ["Y", 0.6102, 0.7927, 0.0244], ["O", 0.0557, 0.2033, 0.6028], ["O", 0.7965, 0.4199, 0.9261], ["O", 0.3822, 0.0508, 0.3548], ["O", 0.5228, 0.8751, 0.1741], ["O", 0.5101, 0.1121, 0.9529]]}, "structure_after_r2scan": {"lattice_angstrom": [[11.362, -0.1, -0.176], [-0.1, 11.601, 0.241], [-0.176, 0.241, 11.661]], "sites_fractional": [["O", 0.2065, 0.4239, 0.6271], ["Y", 0.1335, 0.6078, 0.2137], ["O", 0.0334, 0.4119, 0.8319], ["Y", 0.1222, 0.5976, 0.6336], ["Y", 0.6275, 0.782, 0.3178], ["O", 0.2658, 0.17, 0.8653], ["O", 0.4257, 0.814, 0.9487], ["Y", 0.0831, 0.794, 0.9526], ["O", 0.3217, 0.4405, 0.0582], ["O", 0.2862, 0.4183, 0.8339], ["O", 0.2643, 0.7453, 0.3029], ["O", 0.7671, 0.9197, 0.3541], ["N", 0.288, 0.9893, 0.0824], ["O", 0.1911, 0.9336, 0.8495], ["Y", 0.3711, 0.9975, 0.885], ["Y", 0.1324, 0.0735, 0.9722], ["O", 0.1072, 0.2042, 0.0921], ["O", 0.9382, 0.9135, 0.7887], ["Y", 0.8235, 0.7568, 0.8151], ["Y", 0.958, 0.3174, 0.9927], ["N", 0.0129, 0.7558, 0.5451], ["O", 0.8704, 0.0405, 0.5405], ["Y", 0.7128, 0.0939, 0.4196], ["Y", 0.1524, 0.2918, 0.7555], ["Y", 0.9138, 0.8874, 0.2208], ["O", 0.36, 0.2196, 0.1822], ["N", 0.1488, 0.6988, 0.7914], ["Y", 0.2149, 0.0763, 0.2415], ["O", 0.5032, 0.7913, 0.4702], ["O", 0.987, 0.9448, 0.0471], ["O", 0.5677, 0.3644, 0.0187], ["O", 0.155, 0.224, 0.3403], ["Y", 0.8218, 0.6072, 0.1108], ["Y", 0.4661, 0.2373, 0.3518], ["O", 0.5584, 0.3812, 0.2534], ["Y", 0.8488, 0.024, 0.9368], ["Y", 0.1012, 0.8764, 0.6901], ["O", 0.9623, 0.5009, 0.5706], ["O", 0.8011, 0.1887, 0.0472], ["Y", 0.4749, 0.0639, 0.1482], ["Y", 0.8414, 0.8475, 0.5191], ["O", 0.9171, 0.6938, 0.9677], ["N", 0.0549, 0.4596, 0.0946], ["O", 0.3069, 0.6468, 0.5941], ["N", 0.0566, 0.9771, 0.3252], ["Y", 0.4947, 0.5016, 0.1279], ["Y", 0.6247, 0.5048, 0.8708], ["O", 0.758, 0.775, 0.1643], ["N", 0.6392, 0.6075, 0.028], ["O", 0.5191, 0.6173, 0.283], ["Y", 0.0039, 0.1318, 0.4202], ["Y", 0.3358, 0.8092, 0.1284], ["Y", 0.8661, 0.4477, 0.7242], ["O", 0.4922, 0.6134, 0.7623], ["N", 0.7387, 0.6688, 0.4543], ["Y", 0.2014, 0.3471, 0.1824], ["O", 0.398, 0.298, 0.52], ["Y", 0.3933, 0.3013, 0.9434], ["Y", 0.6387, 0.4857, 0.3871], ["O", 0.7353, 0.1063, 0.7989], ["Y", 0.6257, 0.9702, 0.7233], ["O", 0.7855, 0.297, 0.6571], ["Y", 0.3972, 0.4607, 0.676], ["Y", 0.7315, 0.2873, 0.2131], ["O", 0.9871, 0.163, 0.8623], ["Y", 0.5885, 0.2606, 0.6129], ["Y", 0.3551, 0.7397, 0.7772], ["Y", 0.6622, 0.2416, 0.9103], ["Y", 0.2157, 0.341, 0.471], ["Y", 0.4167, 0.9532, 0.515], ["Y", 0.9066, 0.5942, 0.4167], ["O", 0.8001, 0.4862, 0.2734], ["O", 0.6103, 0.1432, 0.2589], ["N", 0.5289, 0.3423, 0.7802], ["Y", 0.8952, 0.1504, 0.686], ["Y", 0.1719, 0.5267, 0.9449], ["O", 0.4393, 0.9102, 0.7241], ["N", 0.5765, 0.0722, 0.5624], ["Y", 0.6102, 0.6726, 0.603], ["N", 0.2412, 0.4818, 0.3359], ["N", 0.2023, 0.6872, 0.0565], ["O", 0.2285, 0.9179, 0.5552], ["O", 0.9881, 0.714, 0.2777], ["Y", 0.1387, 0.8294, 0.4143], ["O", 0.7146, 0.8828, 0.8997], ["O", 0.7169, 0.8276, 0.6581], ["O", 0.8512, 0.1956, 0.3287], ["O", 0.5186, 0.5221, 0.5274], ["Y", 0.372, 0.6225, 0.4132], ["O", 0.7467, 0.5946, 0.742], ["O", 0.647, 0.2924, 0.4382], ["Y", 0.6086, 0.7935, 0.0276], ["O", 0.0632, 0.2095, 0.5985], ["O", 0.7917, 0.3952, 0.9018], ["O", 0.3815, 0.0463, 0.3465], ["O", 0.5222, 0.8754, 0.1732], ["O", 0.5087, 0.1144, 0.9643]]}, "run_times": ["r²SCAN and HSE06 on the channel's crystal in our DFT code (8 atoms): 8 s on 16 vCPUs (Intel Xeon).", "melt, quench and vibrations of the glass with PET-MAD, 6 runs (97 atoms): 2,168 to 2,797 s each on 4 vCPUs (AMD EPYC).", "r²SCAN relaxation of the glass in our DFT code, 6 runs (97 atoms): 116 to 589 s each on 16 vCPUs (AMD EPYC, Intel Xeon).", "levels of the glass in our DFT code, once with HSE06 and twice with dielectric-dependent PBE0, 6 runs (97 atoms): 223 to 347 s each on 16 vCPUs (AMD EPYC).", "melt and quench of the insulator on the channel with PET-MAD, 10 runs (271 atoms): 733 to 3,732 s each on 16 vCPUs (AMD EPYC, Intel Xeon).", "r²SCAN relaxation of the stack in our DFT code, 10 runs (367 atoms): 246 to 896 s each on 16 vCPUs (Intel Xeon)."]}